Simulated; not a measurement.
{"series": "The ions of MMe3(CF3), in the gas", "what_changes": "the central atom, M", "about": "These values are gathered from the members' own records, and the series may have further members that aren't given here. A pair of members is compared in the methods that have both. The methods disagree on it if two put it in opposite orders, each by more than any stated margin, and it's otherwise too close to tell if one is within that margin. Signs are counted likewise. A percentage is null where the mean size is within the margin. Agreement between methods doesn't show that they're right.", "quantities": [{"quantity": "the vertical ionisation energy, in eV", "methods_and_checks": ["Single points in PySCF, in a triple-zeta basis with diffuse functions (quadruple zeta for CCSD(T)), on ωB97X-D3(BJ) structures, with a shared spin–orbit shift and, unless the value is vertical, zero-point energy. A member may never have been made. The check that follows covers only the members that are marked as within it. On 58 measured vertical ionisation energies of main-group molecules (all closed-shell, and mostly halides, hydrides and organics), ωB97M-V is off by a mean of 0.14 eV (1.3%), which passes the limit of 3% that was set beforehand, as do its trends."], "members": [{"member": "SiMe3(CF3)", "ωB97M-V": 11.13, "PBE0-D3(BJ)": 10.81, "r²SCAN-D4": 10.47, "B2GP-PLYP-D3(BJ)": 11.18, "CCSD(T)": 11.37}, {"member": "GeMe3(CF3)", "note": "ωB97M-V probably spreads the hole over the fluorines too widely. For 112 smaller fluorides where r²SCAN is similarly low, its vertical ionisation energy was a median 0.31 eV (2%) below CCSD(T)'s, and mostly 0.1 to 0.5 eV.", "ωB97M-V": 10.78, "PBE0-D3(BJ)": 10.5, "r²SCAN-D4": 10.19, "B2GP-PLYP-D3(BJ)": 10.8}, {"member": "SnMe3(CF3)", "ωB97M-V": 10.31, "PBE0-D3(BJ)": 9.99, "r²SCAN-D4": 9.69, "B2GP-PLYP-D3(BJ)": 10.27}], "agreement": {"margin": 0.05, "all methods": {"on_each_member's_sign": {"agree": 3, "disagree": 0}, "on_each_pair's_order": {"agree": 3, "disagree": 0}}, "PBE0-D3(BJ) against ωB97M-V": {"on_each_member's_sign": {"agree": 3, "disagree": 0}, "on_each_pair's_order": {"agree": 3, "disagree": 0}, "mean_difference": -0.307, "mean_absolute_difference_as_percent_of_the_mean_size": 2.9, "mean_absolute_difference_in_changes_between_members_as_percent_of_their_mean_size": 4.9}, "r²SCAN-D4 against ωB97M-V": {"on_each_member's_sign": {"agree": 3, "disagree": 0}, "on_each_pair's_order": {"agree": 3, "disagree": 0}, "mean_difference": -0.623, "mean_absolute_difference_as_percent_of_the_mean_size": 5.8, "mean_absolute_difference_in_changes_between_members_as_percent_of_their_mean_size": 8.5}, "B2GP-PLYP-D3(BJ) against ωB97M-V": {"on_each_member's_sign": {"agree": 3, "disagree": 0}, "on_each_pair's_order": {"agree": 3, "disagree": 0}, "mean_difference": 0.01, "mean_absolute_difference_as_percent_of_the_mean_size": 0.3, "mean_absolute_difference_in_changes_between_members_as_percent_of_their_mean_size": 11.0}}}, {"quantity": "the adiabatic ionisation energy, in eV", "methods_and_checks": ["Single points in PySCF, in a triple-zeta basis with diffuse functions (quadruple zeta for CCSD(T)), on ωB97X-D3(BJ) structures, with a shared spin–orbit shift and, unless the value is vertical, zero-point energy. A member may never have been made. Each ion has the lowest form that any start reached. Other isomers weren't searched for, and may lie lower. The check that follows covers only the members that are marked as within it. On 34 measured adiabatic ionisation energies of main-group molecules (mostly small hydrides, halides and alkyls, and none of Ga, In, Sn or Zn), ωB97M-V is off by a mean of 0.16 eV (1.6%), which passes the limit of 3% that was set beforehand, as do its trends."], "members": [{"member": "SiMe3(CF3)", "ωB97M-V": 9.76, "PBE0-D3(BJ)": 9.54, "r²SCAN-D4": 9.45, "B2GP-PLYP-D3(BJ)": 9.76, "CCSD(T)": 9.94}, {"member": "GeMe3(CF3)", "ωB97M-V": 9.45, "PBE0-D3(BJ)": 9.23, "r²SCAN-D4": 9.16, "B2GP-PLYP-D3(BJ)": 9.45}, {"member": "SnMe3(CF3)", "ωB97M-V": 9.07, "PBE0-D3(BJ)": 8.83, "r²SCAN-D4": 8.76, "B2GP-PLYP-D3(BJ)": 9.02}], "agreement": {"margin": 0.05, "all methods": {"on_each_member's_sign": {"agree": 3, "disagree": 0}, "on_each_pair's_order": {"agree": 3, "disagree": 0}}, "PBE0-D3(BJ) against ωB97M-V": {"on_each_member's_sign": {"agree": 3, "disagree": 0}, "on_each_pair's_order": {"agree": 3, "disagree": 0}, "mean_difference": -0.227, "mean_absolute_difference_as_percent_of_the_mean_size": 2.4, "mean_absolute_difference_in_changes_between_members_as_percent_of_their_mean_size": 2.9}, "r²SCAN-D4 against ωB97M-V": {"on_each_member's_sign": {"agree": 3, "disagree": 0}, "on_each_pair's_order": {"agree": 3, "disagree": 0}, "mean_difference": -0.303, "mean_absolute_difference_as_percent_of_the_mean_size": 3.2, "mean_absolute_difference_in_changes_between_members_as_percent_of_their_mean_size": 2.9}, "B2GP-PLYP-D3(BJ) against ωB97M-V": {"on_each_member's_sign": {"agree": 3, "disagree": 0}, "on_each_pair's_order": {"agree": 3, "disagree": 0}, "mean_difference": -0.0167, "mean_absolute_difference_as_percent_of_the_mean_size": 0.2, "mean_absolute_difference_in_changes_between_members_as_percent_of_their_mean_size": 7.2}}}, {"quantity": "the peak of the total cross section for ionisation by electrons, in Å²", "methods_and_checks": ["The binary-encounter-Bethe (BEB) model, on PySCF's Hartree–Fock orbitals with its threshold moved to DFT's ionisation energy, or on G₀W₀'s levels from ωB97X-D3(BJ). Both have core potentials beyond Ne. On 13 measured peak cross sections of main-group molecules (etchants, CO2 and halides of Si, Ga, Ge and Sn), BEB on Hartree–Fock's levels is off by a mean of 1.54 Å² (20.6%), and it misses the limits that were set beforehand (20% in values, 50% in their differences, and 85% of those with the right sign). On those 13, BEB on G₀W₀'s levels is off by 22.7%, and misses the limits too. On 7 more (alcohols, oxides of nitrogen and C2H2), which are too few to judge, the two are off by 12.5% and 20.6%, or 16.1% and 19.5% with a rough value for SiMe4."], "members": [{"member": "SiMe3(CF3)", "BEB on Hartree–Fock's levels": 15.1, "BEB on G₀W₀'s levels": 17.0}, {"member": "GeMe3(CF3)", "BEB on Hartree–Fock's levels": 15.4, "BEB on G₀W₀'s levels": 17.2}, {"member": "SnMe3(CF3)", "BEB on Hartree–Fock's levels": 16.0, "BEB on G₀W₀'s levels": 17.9}], "agreement": {"BEB on G₀W₀'s levels against BEB on Hartree–Fock's levels": {"on_each_member's_sign": {"agree": 3, "disagree": 0}, "on_each_pair's_order": {"agree": 3, "disagree": 0}, "mean_difference": 1.87, "mean_absolute_difference_as_percent_of_the_mean_size": 12.0, "mean_absolute_difference_in_changes_between_members_as_percent_of_their_mean_size": 11.1}}}, {"quantity": "the mean static electronic polarisability, in Å³", "methods_and_checks": ["ωB97M-V without its VV10 term, in PySCF, with all electrons in x2c-TZVPPall and diffuse functions. The polarisability is the electronic part alone, from the dipole in small static fields. The check that follows covers only the members that are marked as within it. On 16 measured polarisabilities (of hydrides, halides, three metallocenes and OsO4), ωB97M-V is off by a mean of 0.31 Å³ (3.6%), which passes the limit of 6% that was set beforehand, as do its trends."], "members": [{"member": "SiMe3(CF3)", "ωB97M-V": 11.7}, {"member": "GeMe3(CF3)", "ωB97M-V": 12.4}, {"member": "SnMe3(CF3)", "ωB97M-V": 13.8}]}]}